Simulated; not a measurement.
{"formula": "SiC", "space_group": "P3m1", "property": "point defect", "of": {"defect": "interstitial H"}, "method": {"name": "HSE06 supercell at one k-point, with the atoms held where r²SCAN left them after a search in PBEsol, and corrected for its size", "program": "VASP 6.6.1, with our DFT code for the band gap and the permittivities, and pydefect 0.10.1 for the correction", "known_error": "Hydrogen's levels were 0.09 eV from measured ones on average in eight semiconductors."}, "notes": ["Charges from +1 to −1 were calculated, in a supercell of 180 atoms whose images lie 9.2 Å apart. There, at one mean-value k-point, away from Γ, VASP relaxed twelve defect structures with PBEsol, and then, with r²SCAN, the best at each charge that the defect held. A relaxation stops, often at its first step in the second functional, once it is predicted to gain under 4 meV more in the first or 8 meV in the second, and that gain is counted. One that runs out of steps may have up to 50 meV left. The size correction (after Kumagai and Oba) uses a static permittivity of 9.8 to 10.3 by axis.", "Only its likeliest places were calculated, so a lower one may have been missed. Only the nearest neighbours are listed, so longer bonds may be left out.", "The remaining notes are on the crystal's structure and ground state.", "The gap in r²SCAN is typically 20 to 30% too narrow, by our tests."], "caution": "Some of these results are doubtful; see the notes after them.", "values": {"host_band_gap_eV": 2.9, "stable_charges": [1, -1], "transition_levels": [{"charges": "+1/-1", "above_valence_band_eV": 1.85, "below_conduction_band_eV": 1.05}]}, "structure": {"cell": {"a": 3.078, "c": 25.182}, "sites": [["Si", "1a", 0, 0, 0], ["Si", "1a", 0, 0, 0.2001], ["Si", "1a", 0, 0, 0.4001], ["Si", "1a", 0, 0, 0.6002], ["Si", "1b", "1/3", "2/3", 0.1001], ["Si", "1b", "1/3", "2/3", 0.5002], ["Si", "1b", "1/3", "2/3", 0.8001], ["Si", "1c", "2/3", "1/3", 0.3001], ["Si", "1c", "2/3", "1/3", 0.7], ["Si", "1c", "2/3", "1/3", 0.9001], ["C", "1a", 0, 0, 0.075], ["C", "1a", 0, 0, 0.275], ["C", "1a", 0, 0, 0.4751], ["C", "1a", 0, 0, 0.6752], ["C", "1b", "1/3", "2/3", 0.1753], ["C", "1b", "1/3", "2/3", 0.5754], ["C", "1b", "1/3", "2/3", 0.8753], ["C", "1c", "2/3", "1/3", 0.3753], ["C", "1c", "2/3", "1/3", 0.775], ["C", "1c", "2/3", "1/3", 0.9751]], "relaxed_in": "r²SCAN", "starting_structure": "a measured one from the Crystallography Open Database"}, "ground_state": {"method": "r²SCAN", "program": "our DFT code", "energy_above_hull_meV_per_atom": 0, "magnetic_order": "none"}, "notes_on_the_results": {"notes": ["VASP then ran HSE06 on three of the defect's structures and on the perfect cell, with the atoms held. Those are the states that were stable in r²SCAN or might become so, and the hybrid hasn't tested any other charge. The valence-band top is the perfect cell's highest level, moved by r²SCAN's step from its k-point to the true top, and the gap of 2.9 eV is HSE06's by our DFT code.", "As the Fermi level rises through the gap, the defect's charge goes from +1 to −1. (+1/−1) lies 1.85 eV above the valence-band top and 1.05 eV below the conduction-band bottom. It takes more than one electron at once (negative U), and there the charge 0 lies 0.67 eV higher.", "Counting from the valence-band top, the study from r²SCAN's energies, in the same gap, has (+1/−1) at 1.85 eV.", "At a charge of +1, it has 1 C at 1.11 Å. At a charge of −1, it has 4 Si at 1.77 to 1.83 Å.", "HSE06 often makes so wide a gap too narrow, by a few tenths of an eV or, in the widest, by over 2 eV, so levels may lie further from one edge or both than is given, and one just inside the true gap may be missed.", "The remaining notes are on the crystal's structure and ground state.", "Another structure of this formula is level with the crystal within the error of its estimate. The estimate rests on a stored DFT result in VASP's r²SCAN, shifted by a fit to the scale of our DFT code's r²SCAN. Only the shift depends on a structure that a learned potential relaxed."]}, "run_times": {"this_property": ["Our DFT code, r²SCAN single point (20 atoms, 64 k-points): 9 s on 4 vCPUs (AMD EPYC 7R13).", "Our DFT code, HSE06 single point (20 atoms, 64 k-points): 28 s on 16 vCPUs (AMD EPYC).", "Our DFT code, r²SCAN single point with band energies (20 atoms, 144 k-points, bands at 4 k-points): 10 s on 4 vCPUs (Intel Xeon 6975P-C).", "Our DFT code, r²SCAN DFPT Γ-point phonons, permittivity and Born charges with their ground state (20 atoms, 64 k-points, further k-points of its own for the field's response): 5 s on one H100 GPU.", "pydefect, finite-size charge corrections, 14 runs: 3 to 5 s each on 4 vCPUs (AMD EPYC), summing to 55 s.", "Its runs, timed or not, include those on the perfect crystal, and the semilocal search for the defect's structures."]}}